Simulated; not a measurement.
{"formula": "BaGaAlS4", "space_group": "P4/nbm", "property": "electronic permittivity and Born charges", "method": {"name": "HSE06 perturbation theory, with the ions held, on the structure from r²SCAN+rVV10", "program": "dft", "known_error": "In our tests of HSE06 on 19 crystals without moments, the electronic permittivity was typically 2% from the measured one, and at worst 35% too low."}, "notes": ["The indices and the reflectance, at normal incidence, hold well below the gap and above the vibrations, and the polarisability is by Clausius and Mossotti's relation. A single permittivity is a mean over directions, and the single index and the reflectance follow from the mean electronic permittivity. The principal indices are listed lowest first, and the birefringence is their spread.", "Tensors have x along a and y in the plane of a and b, and a Born tensor is that of the atom at its site's listed position, with a row for each direction of the field.", "The structure's stability wasn't tested in HSE06.", "The remaining notes are on the crystal's structure and ground state.", "The gap in r²SCAN+rVV10 is typically 20 to 30% too narrow, by our tests."], "caution": "Some of these results are doubtful; see the notes after them.", "values": {"electronic_permittivity": 4.28, "refractive_index": 2.07, "principal_refractive_indices": [2.026, 2.026, 2.152], "birefringence": 0.125, "reflectance_below_the_gap": 0.121, "electronic_polarisability_Å3_per_formula_unit": 22.2, "electronic_permittivity_tensor": [[4.11, 0, 0], [0, 4.11, 0], [0, 0, 4.63]], "born_charges_e": [{"site": "Ba", "mean": 2.65, "tensor": [[3.0, 0, 0], [0, 3.0, 0], [0, 0, 1.94]]}, {"site": "Ga", "mean": 2.62, "tensor": [[2.01, 0, 0], [0, 2.01, 0], [0, 0, 3.85]]}, {"site": "Al", "mean": 2.18, "tensor": [[1.83, 0, 0], [0, 1.83, 0], [0, 0, 2.87]]}, {"site": "S", "mean": -1.86, "tensor": [[-1.71, 0.29, -0.26], [0.29, -1.71, 0.26], [-0.18, 0.18, -2.17]]}]}, "structure": {"origin_choice": 2, "cell": {"a": 7.745, "c": 5.927}, "sites": [["Ba", "2a", 0.25, 0.25, 0], ["Ga", "2d", 0.75, 0.25, 0.5], ["Al", "2c", 0.75, 0.25, 0], ["S", "8m", 0.0925, 0.9075, 0.2464]], "relaxed_in": "r²SCAN+rVV10", "starting_structure": "a calculated one, made by putting other elements into a structure from the Materials Project or the Crystallography Open Database and relaxing it with the learned potential PET-OMat"}, "ground_state": {"method": "r²SCAN+rVV10", "program": "dft", "energy_above_hull_meV_per_atom": 12, "magnetic_order": "none"}, "notes_on_the_results": {"notes": ["Those differ slightly, which adds to the error of any difference between the runs, and can by itself fail a check.", "The field's k-mesh was a little too coarse. So HSE06's response is corrected by two thirds of the change that r²SCAN shows from that mesh to a converged one, since HSE06's electronic permittivity changed by about that share in our tests. Uncorrected, the mean electronic permittivity is 4.19."]}, "run_times": {"this_property": ["HSE06 single point (14 atoms, 8 k-points): 12 s on 16 vCPUs (AMD EPYC).", "HSE06 DFPT permittivity and Born charges with their ground state (14 atoms, 8 k-points): 5.0 min on 16 vCPUs (AMD EPYC).", "r²SCAN DFPT permittivity and Born charges with their ground state (14 atoms, 8 k-points): 57 s on 4 vCPUs (AMD EPYC).", "r²SCAN DFPT permittivity and Born charges with their ground state (14 atoms, 36 k-points, further k-points of its own for the field's response): 13 s on 16 vCPUs (AMD EPYC).", "Together these used 91 vCPU-minutes."]}}